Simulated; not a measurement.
{"formula": "ScAgZn11", "space_group": "C2/m", "property": "relaxed structure and formation energy", "method": {"name": "r²SCAN", "program": "dft", "known_error": "On alloys and other crystals with few anions or none in our tests, it missed measured formation enthalpies by 0.05 eV per atom and volumes by 1.5% on average. Its competing phases and elements may have used any of our builds. Put on one zero, their energies agreed within 0.13 meV per atom in nine of ten, but about one magnetic run in fifty ended in another state."}, "notes": ["A learned potential took the relaxation's first steps, and DFT finished it. No distortion of lower symmetry was looked for, except any that an order of spins or orbitals brings, so the crystal may be unstable against one.", "The hull is built from a list of measured and predicted phases of these elements, in the same method. Most of those were relaxed by a learned potential and then loosely by DFT, which in a few left the potential's cell as it was.", "In our tests the cohesive energies of 22 transition metals missed by 0.4 eV per atom on average, and a compound carries its elements' errors in proportion.", "The states at the Fermi level are averaged over about 0.1 eV.", "A label such as Zn1 counts that element's sites, in the structure's order.", "The formation energy is relative to hcp Sc (ferromagnetic in r²SCAN, unlike the real metal; the moments lower that metal by about 40 meV per Sc atom), fcc Ag and hcp Zn.", "Our list of phases has no other structure of this formula, so none was compared."], "structure": {"cell": {"a": 5.116, "b": 12.36, "c": 6.698, "beta": 112.29}, "sites": [["Sc", "2a", 0, 0, 0], ["Ag", "2c", 0, 0, 0.5], ["Zn", "2d", 0, 0.5, 0.5], ["Zn", "4e", 0.25, 0.25, 0], ["Zn", "8j", 0.0981, 0.3925, 0.2101], ["Zn", "8j", 0.1799, 0.1776, 0.3495]], "relaxed_in": "r²SCAN", "before_relaxation": {"source": "a calculated one from the Alexandria database", "space_group": "C2/m", "cell": {"a": 5.277, "b": 12.46, "c": 6.769, "beta": 112.65}, "sites": [["Sc", "2a", 0, 0, 0], ["Ag", "2c", 0, 0, 0.5], ["Zn", "2d", 0, 0.5, 0.5], ["Zn", "4e", 0.25, 0.25, 0], ["Zn", "8j", 0.0976, 0.3923, 0.2102], ["Zn", "8j", 0.1791, 0.1773, 0.3485]]}}, "values": {"formation_energy_eV_per_atom": -0.14, "energy_above_hull_meV_per_atom": 27, "cohesive_energy_eV_per_atom": 1.92, "band_gap_eV": 0.0, "states_at_fermi_level_per_eV_per_atom": 0.25, "unenhanced_sommerfeld_coefficient_mJ_per_K2_per_mol_of_atoms": 0.59, "density_g_per_cm3": 7.39, "volume_Å3_per_atom": 15.07, "magnetic_order": "none", "dimensions_of_bonding": 3, "is_polar": false, "nearest_neighbours_Å": {"Zn–Zn": 2.52, "Ag–Zn": 2.56, "Sc–Zn": 3.08}, "neighbours": {"Sc": "18 Zn at 3.08 to 3.36 Å and 2 Ag at 3.35 Å", "Ag": "10 Zn (2 at 2.56, 4 at 2.60 and 4 at 2.72 Å) and 2 Sc at 3.35 Å [icosahedron]", "Zn1": "8 Zn (4 at 2.55 and 4 at 2.70 Å), 2 Ag at 2.56 Å and 2 Sc at 3.36 Å [icosahedron]", "Zn2": "10 Zn at 2.52 to 2.69 Å and 2 Sc at 3.34 Å [icosahedron]", "Zn3": "9 Zn at 2.52 to 2.89 Å, 1 Ag at 2.60 Å and 2 Sc at 3.14 and 3.19 Å [distorted icosahedron]", "Zn4": "12 Zn at 2.59 to 3.20 Å, 1 Ag at 2.72 Å and 1 Sc at 3.08 Å"}, "lowest_mixture_of_other_formulas": [{"formula": "Sc2Zn17", "space_group": "R-3m", "share_of_atoms": 0.626, "formation_energy_eV_per_atom": -0.212, "structure_is_by_analogy": true}, {"formula": "AgZn2", "space_group": "Fd-3m", "share_of_atoms": 0.231, "formation_energy_eV_per_atom": -0.048, "structure_is_by_analogy": true}, {"formula": "ScZn12", "space_group": "I4/mmm", "share_of_atoms": 0.143, "formation_energy_eV_per_atom": -0.163, "structure_is_from": "the Materials Project"}], "energy_above_that_mixture_meV_per_atom": 27}, "notes_on_the_results": {"notes": ["No lower state came from starting with parallel or opposed spins."]}, "run_times": {"relaxation_and_ground_state": ["The learned potential PET-MAD, first guess at the structure, which DFT may not use (13 atoms): 16 s on 4 vCPUs (AMD EPYC).", "r²SCAN single point, 2 runs (13 atoms): 19 s (48 k-points, spin-polarised) and 21 s (192 k-points, light settings) on 4 vCPUs (AMD EPYC).", "r²SCAN single point, 8 runs: from 11 s (13 atoms, 192 k-points, spin-polarised, light settings) to 34 s (26 atoms, 96 k-points, spin-polarised, light settings) on 16 vCPUs (AMD EPYC), summing to 2.8 min.", "r²SCAN relaxation, 2 runs (13 atoms): 17 s (240 k-points, 5 steps) and 27 s (450 k-points, 4 steps) on 16 vCPUs (AMD EPYC).", "r²SCAN single point with band energies (13 atoms, 240 k-points, bands at 338 k-points): 10 s on 16 vCPUs (AMD EPYC).", "Together these used 62 vCPU-minutes."]}}